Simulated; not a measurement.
{"what": "the O 1s, Si 2p and N 1s XPS lines at a defect", "defect": "interstitial O", "place": "2.4 Å into the amorphous Si₃N₄ from interface 1, Si₃N₄ under SiO₂", "stack": "SiO₂ on Si₃N₄", "series": ["XPS lines: interstitial O in a stack of SiO₂ on Si₃N₄, by its depth at interface 1, Si₃N₄ under SiO₂"], "model": "The clean cell has 264 atoms and is 11.3 × 11.3 Å in the plane. It repeats 14 Å of amorphous Si₃N₄ and 12 Å of amorphous SiO₂, with no vacuum. The two glasses are one small, fully bonded network, of about 2.8 g/cm³ in the nitride and 2.3 in the oxide. 7% of the nitride's atoms are H, which its band edges and permittivity leave out. The cell is one of 48 networks that were annealed by switching bonds under a model of springs, with 11 H atoms on chosen sorts of site. The learned potential PET-MAD relaxed the lowest, and r²SCAN chose among eight for a low energy, a clean gap and a usual density. The cell was aged until 47 anneals and pushes with PET-MAD proposed nothing that r²SCAN put 0.01 eV lower. r²SCAN then relaxed its atoms and its period. A real interface has many local structures, and this is only one.", "method": "XPS binding energies by ΔSCF in VASP 6.6.1, with plane waves to 420 eV and PAW potentials, in the screened hybrid HSE06, the meta-GGA r²SCAN and the GGA PBEsol, each self-consistent. A binding energy is the total energy with one core electron taken from one atom, less the ground state's, with the atoms held. The valence electrons relax about the hole. The hole is spherical and has no spin, and the other core electrons are frozen, so there are no multiplets, spin–orbit splittings, satellites or widths. The structures were relaxed beforehand in our DFT code's HSE06. The runs have the one k-point (¼, ¼, ¼). The electron leaves the cell, and the hole's periodic images are removed by this study's own solution of Komsa and Pasquarello's model, with the layers' calculated optical permittivities. That leaves a lone hole at its nearest interface, with the thick layer on each side going on for ever, and with any layer of under 8.5 Å between them as it is. No layer has free carriers. The defect has the lowest form that a search found near its site, from starts that were built by rule or proposed by learned potentials. It's named as it was built, and its bonds show what it became. Only a few of the added and near atoms have a hole. Most near ones were picked for a bond to an added atom or for the largest change of their potential in our DFT code, so they aren't typical. Each charge has the spin that a search for lower electronic states found in our DFT code, and keeps it with the hole. Of the charges that stayed at the defect, those given are up to three that HSE06 has lowest as the Fermi level crosses the gap of amorphous Si₃N₄, with the one at its top, and the neutral one of a bare O vacancy. None under −4 was tried, and those over +4 only for some impurities and added protons. The defect's own images are removed by that model too, with static permittivities, and its cell is lined up with the clean stack at the far atoms. The PAW files are H, N, O and Si_GW. VASP's warning from BRMIX comes once, as a charged cell's run starts from neutral atoms' densities, and is harmless there. Where mixing didn't settle, a run went on by direct minimisation, and any error from FEXCP is that first try's.", "known_errors": "Against measurements, this study's HSE06 values (r²SCAN's at metals) were off on average by 0.32 eV (28.4%) in 55 shifts of atoms at interfaces or defects (with the right sign in 50 of the 51 of 0.3 eV or more), 0.33 eV (12.1%) in 16 shifts between layers (with the right sign in 16 of the 16 of 0.3 eV or more) and 0.42 eV (42% of a typical shift of 1 eV) in 38 lines counted from another element's or from a metal's Fermi level. Our marks are 25% with nine right signs in ten for each of the first two groups, and 0.5 eV for the third. By those, the first misses. Without GeO₂'s values, whose miss led us to change Ge's PAW file, the first group was 0.29 eV (26.6%) off, and the first misses. 49 more measured values have no calculated one. A measured peak's assignment to a bonding is itself often inferred, and some were measured on another shell, as Ga's and Ge's 3d. Of the shifts in the first two groups, O's 12 were 0.50 eV (32.1%) off; Si's 36 were 0.20 eV (10.8%) off. As a test of the frozen core, HSE06's shifts between gas molecules were set against all-electron ΔSCF in PySCF: O 1s was, on average over 15 shifts, 0.02 eV (1%) off; Si 2p was, on average over 5 shifts, 0.26 eV (12%) too large; N 1s was, on average over 5 shifts, 0.07 eV (2%) off. In r²SCAN, a cell of twice the area moved six shifts in three clean stacks by up to 0.04 eV (4% of a shift of 1 eV), and a 4 × 4 mesh of k-points by up to 0.01. A shift between two layers includes this model's interface dipole. Its error can only be judged from the band offsets, which have the functional's own error too. In our DFT code's HSE06 its barrier for holes from amorphous Si₃N₄ into amorphous SiO₂, as a mean over its interfaces, is 0.28 eV (11%) under one laboratory's measurement. Over this study's defects the size checks average 0.02, 0.03 and 0.07 eV at charges 0, ±1 and ±2 (about 9, 3 and 6% of the initial-state changes), though far-reaching forms have none. At ±3 and ±4, where few have one, the correction for the defect's images averages 0.4 eV (25%). No higher charge has one, so those are the least sure. ", "notes": ["With the defect in charge 0, N23 lies 1.4 Å from its own site in the clean stack."], "conventions": "A shift is positive where the binding energy is higher, and counts from a layer's mean line in the clean stack: O 1s from that of the amorphous SiO₂ and Si 2p and N 1s from that of the amorphous Si₃N₄. A mean line is that of the layer's regular inner atoms, with their mean initial state and the mean screening of up to three of them. A shift's initial-state part is that of the core's Kohn–Sham level in the ground state, and its final-state part is the rest, which comes from how the hole is screened. Each binding energy is calculated as a difference from the same line in a gas, and put on an absolute scale by the measured O 1s at 539.9 eV in H₂O (as given in Huang, J. Chem. Theory Comput., 20, 7990, 2024), Si 2p at 107.3 eV in SiH₄ (as given in Ozaki, arXiv:1607.05544, 2016) and N 1s at 405.56 eV in NH₃ (as given in Huang, J. Chem. Theory Comput., 20, 7990, 2024). A shift uses no measured value. The valence edge of amorphous Si₃N₄ is its bulk's, at the layer's middle in the clean stack, in each functional's own bands, and a crystal's includes spin–orbit coupling. Its distance from this cell's last filled level is our DFT code's, with r²SCAN's for PBEsol. A measurement from the Fermi level is higher by that level's height over the edge. An IAO charge is an atom's charge in our DFT code's intrinsic atomic orbitals, in HSE06, without the hole. Atoms keep their numbers in the clean stack. A depth counts from the plane that divides two layers, which an interface's own atoms can lie on either side of. Both interfaces are Si₃N₄ under SiO₂. Added atoms follow the last. A change is an atom's binding energy with the defect, less its own in the clean stack. Places in Å count from the defect's centre, with z across the layers. A size check is what a cell of twice the area, relaxed again, would add to a line's initial-state part, going by the potential at that atom in our DFT code's HSE06. The values don't include it.", "mean_lines_of_the_clean_stack": [{"line": "Si 2p", "layer": "amorphous Si₃N₄", "inner_atoms": 32, "of_which_a_hole_counts_in_the_mean": 3, "shift_eV": "the zero", "Si 2p binding energy from the valence edge of amorphous Si₃N₄, eV": {"HSE06": 100.42, "r²SCAN": 100.98, "PBEsol": 101.09}, "standard_deviation_of_their_initial_state_shifts_in_PBEsol_eV": 0.3, "slope_of_the_layer's_initial_state_shifts_along_z_in_PBEsol_eV_per_nm": 0.0, "part of the line that is screening by the other layers, in the continuum model, eV": 0.04}, {"line": "N 1s", "layer": "amorphous Si₃N₄", "inner_atoms": 42, "of_which_a_hole_counts_in_the_mean": 3, "shift_eV": "the zero", "N 1s binding energy from the valence edge of amorphous Si₃N₄, eV": {"HSE06": 395.91, "r²SCAN": 396.47, "PBEsol": 396.85}, "standard_deviation_of_their_initial_state_shifts_in_PBEsol_eV": 0.38, "slope_of_the_layer's_initial_state_shifts_along_z_in_PBEsol_eV_per_nm": 0.0, "part of the line that is screening by the other layers, in the continuum model, eV": 0.05}, {"line": "Si 2p", "layer": "amorphous SiO₂", "inner_atoms": 17, "of_which_a_hole_counts_in_the_mean": 3, "shift_eV": {"HSE06": 1.57, "r²SCAN": 1.61, "PBEsol": 1.51}, "Si 2p binding energy from the valence edge of amorphous Si₃N₄, eV": {"HSE06": 101.99, "r²SCAN": 102.59, "PBEsol": 102.6}, "standard_deviation_of_their_initial_state_shifts_in_PBEsol_eV": 0.21, "slope_of_the_layer's_initial_state_shifts_along_z_in_PBEsol_eV_per_nm": 0.02, "part of the line that is screening by the other layers, in the continuum model, eV": -0.1}, {"line": "O 1s", "layer": "amorphous SiO₂", "inner_atoms": 36, "of_which_a_hole_counts_in_the_mean": 3, "shift_eV": "the zero", "O 1s binding energy from the valence edge of amorphous Si₃N₄, eV": {"HSE06": 530.97, "r²SCAN": 531.64, "PBEsol": 531.89}, "standard_deviation_of_their_initial_state_shifts_in_PBEsol_eV": 0.14, "slope_of_the_layer's_initial_state_shifts_along_z_in_PBEsol_eV_per_nm": 0.02, "part of the line that is screening by the other layers, in the continuum model, eV": -0.1}], "the_same_atoms_in_the_clean_stack": [{"atom": "Si188", "place": "2.4 Å into the amorphous Si₃N₄ from interface 1", "bonds_angstrom": {"N62": 1.694, "N61": 1.761, "N73": 1.84, "N23": 1.896}, "iao_charge": 1.48, "Si 2p shift, eV": {"HSE06": 1.01, "r²SCAN": 0.95, "PBEsol": 0.88}, "parts_of_PBEsol's_shift_eV": {"initial_state": 0.99, "final_state": -0.11}}, {"atom": "Si127", "place": "3.3 Å into the amorphous Si₃N₄ from interface 1", "bonds_angstrom": {"N49": 1.741, "N5": 1.75, "N15": 1.755, "N23": 1.76}, "iao_charge": 1.48, "Si 2p shift, eV": {"HSE06": 0.33, "r²SCAN": 0.32, "PBEsol": 0.31}, "parts_of_PBEsol's_shift_eV": {"initial_state": 0.28, "final_state": 0.03}}, {"atom": "N23", "place": "3.1 Å into the amorphous Si₃N₄ from interface 1", "bonds_angstrom": {"Si127": 1.76, "Si173": 1.819, "Si188": 1.896}, "bond_angles_degrees": [107, 112, 136], "iao_charge": -1.07, "N 1s shift, eV": {"HSE06": 0.42, "r²SCAN": 0.4, "PBEsol": 0.38}, "parts_of_PBEsol's_shift_eV": {"initial_state": 0.64, "final_state": -0.26}}], "with_the_defect": [{"charge": "0", "net_spin_moment_mu_B": 0, "Fermi levels at which our DFT code's HSE06 has it lowest of the charges that stayed at the defect, in eV over the valence edge of amorphous Si₃N₄ where that layer comes nearest, in a gap of 4.44 eV": [0.0, 1.92], "place": "2.4 Å into the amorphous Si₃N₄ from interface 1", "new_bonds_angstrom": {"N23–N49": 1.51, "Si127–O265": 1.62, "Si188–O265": 1.62}, "broken_bonds_angstrom": {"N23–Si188": 3.6, "N49–Si127": 2.32}, "atoms_with_a_hole": [{"atom": "O265", "which": "added", "place": "2.4 Å into the amorphous Si₃N₄ from interface 1", "bonds_angstrom": {"Si188": 1.622, "Si127": 1.622}, "bond_angles_degrees": [150], "iao_charge": -0.91, "O 1s shift, eV": {"HSE06": -0.73, "r²SCAN": -0.72, "PBEsol": -0.73}, "parts_of_PBEsol's_shift_eV": {"initial_state": -0.04, "final_state": -0.69}, "size_check_eV": 0.0}, {"atom": "Si188", "which": "bonded to the added O", "place": "2.2 Å into the amorphous Si₃N₄ from interface 1", "bonds_angstrom": {"O265": 1.622, "N62": 1.683, "N73": 1.744, "N61": 1.768}, "iao_charge": 1.59, "Si 2p shift, eV": {"HSE06": 0.52, "r²SCAN": 0.54, "PBEsol": 0.49}, "parts_of_PBEsol's_shift_eV": {"initial_state": 0.26, "final_state": 0.23}, "change_eV": {"HSE06": -0.49, "r²SCAN": -0.41, "PBEsol": -0.39}, "parts_of_PBEsol's_change_eV": {"initial_state": -0.73, "final_state": 0.34}, "size_check_eV": 0.02}, {"atom": "Si127", "which": "bonded to the added O", "place": "3.1 Å into the amorphous Si₃N₄ from interface 1", "bonds_angstrom": {"O265": 1.622, "N23": 1.717, "N15": 1.737, "N5": 1.793}, "iao_charge": 1.59, "Si 2p shift, eV": {"HSE06": 0.6, "r²SCAN": 0.6, "PBEsol": 0.56}, "parts_of_PBEsol's_shift_eV": {"initial_state": 0.4, "final_state": 0.16}, "change_eV": {"HSE06": 0.27, "r²SCAN": 0.28, "PBEsol": 0.24}, "parts_of_PBEsol's_change_eV": {"initial_state": 0.13, "final_state": 0.11}, "size_check_eV": -0.02}, {"atom": "N23", "which": "2.6 Å from the defect's centre", "place": "3.5 Å into the amorphous Si₃N₄ from interface 1", "bonds_angstrom": {"N49": 1.508, "Si127": 1.717, "Si173": 1.822}, "bond_angles_degrees": [92, 112, 127], "iao_charge": -0.73, "N 1s shift, eV": {"HSE06": 1.29, "r²SCAN": 1.25, "PBEsol": 1.24}, "parts_of_PBEsol's_shift_eV": {"initial_state": 1.27, "final_state": -0.03}, "change_eV": {"HSE06": 0.86, "r²SCAN": 0.85, "PBEsol": 0.86}, "parts_of_PBEsol's_change_eV": {"initial_state": 0.63, "final_state": 0.23}, "size_check_eV": 0.0}], "near_atoms_angstrom": {"O265": [0.0, 0.0, 0.0], "Si188": [-1.32, -0.94, 0.12], "Si127": [1.42, 0.34, -0.7], "N62": [-2.01, -0.77, -1.41], "N15": [2.03, 1.58, 0.35], "N23": [2.05, -1.2, -1.13], "N61": [-0.73, -2.46, 0.8], "N73": [-2.45, -0.31, 1.28], "N5": [1.5, 1.0, -2.37], "N10": [0.02, 2.85, -1.21], "O235": [-0.65, 1.2, 2.86], "Si139": [-1.16, -0.54, -2.91], "Si122": [-1.71, -0.01, 2.78], "Si161": [1.23, 3.08, -0.01], "O255": [1.54, -2.17, 2.12], "Si142": [0.25, 2.04, -2.72], "Si102": [-0.04, -2.45, 2.37]}, "PBEsol's initial-state changes of the near atoms' lines, with no hole, eV": {"Si188 2p": -0.73, "Si127 2p": 0.13, "N62 1s": -0.27, "N15 1s": -0.25, "N23 1s": 0.63, "N61 1s": 0.06, "N73 1s": -0.17, "N5 1s": 0.21, "N10 1s": -0.02, "O235 1s": -0.05, "Si139 2p": 0.11, "Si122 2p": 0.08, "Si161 2p": -0.09, "O255 1s": -0.01, "Si142 2p": 0.03, "Si102 2p": 0.04}}, {"charge": "−2", "net_spin_moment_mu_B": 0, "Fermi levels at which our DFT code's HSE06 has it lowest of the charges that stayed at the defect, in eV over the valence edge of amorphous Si₃N₄ where that layer comes nearest, in a gap of 4.44 eV": [1.93, 4.44], "place": "2.6 Å into the amorphous Si₃N₄ from interface 1", "new_bonds_angstrom": {"N23–Si174": 1.75, "Si127–O265": 1.79, "Si188–O265": 1.61}, "broken_bonds_angstrom": {"N23–Si188": 3.26, "N31–Si174": 2.97}, "atoms_with_a_hole": [{"atom": "O265", "which": "added", "place": "2.6 Å into the amorphous Si₃N₄ from interface 1", "bonds_angstrom": {"Si188": 1.609, "Si127": 1.79}, "bond_angles_degrees": [148], "iao_charge": -0.93, "O 1s shift, eV": {"HSE06": -2.75, "r²SCAN": -2.72, "PBEsol": -2.61}, "parts_of_PBEsol's_shift_eV": {"initial_state": -1.65, "final_state": -0.96}, "size_check_eV": -0.05}, {"atom": "Si188", "which": "bonded to the added O", "place": "2.3 Å into the amorphous Si₃N₄ from interface 1", "bonds_angstrom": {"O265": 1.609, "N62": 1.689, "N73": 1.779, "N61": 1.821}, "iao_charge": 1.57, "Si 2p shift, eV": {"HSE06": -0.49, "r²SCAN": -0.47, "PBEsol": -0.46}, "parts_of_PBEsol's_shift_eV": {"initial_state": -0.65, "final_state": 0.19}, "change_eV": {"HSE06": -1.5, "r²SCAN": -1.42, "PBEsol": -1.34}, "parts_of_PBEsol's_change_eV": {"initial_state": -1.64, "final_state": 0.3}, "size_check_eV": -0.01}, {"atom": "Si127", "which": "bonded to the added O", "place": "3.2 Å into the amorphous Si₃N₄ from interface 1", "bonds_angstrom": {"O265": 1.79, "N23": 1.794, "N5": 1.795, "N15": 1.847, "N49": 2.0}, "iao_charge": 1.49, "Si 2p shift, eV": {"HSE06": -0.63, "r²SCAN": -0.62, "PBEsol": -0.6}, "parts_of_PBEsol's_shift_eV": {"initial_state": -0.56, "final_state": -0.04}, "change_eV": {"HSE06": -0.96, "r²SCAN": -0.94, "PBEsol": -0.91}, "parts_of_PBEsol's_change_eV": {"initial_state": -0.84, "final_state": -0.07}, "size_check_eV": -0.08}, {"atom": "N23", "which": "2.5 Å from the defect's centre", "place": "3.2 Å into the amorphous Si₃N₄ from interface 1", "bonds_angstrom": {"Si173": 1.727, "Si174": 1.752, "Si127": 1.794}, "bond_angles_degrees": [91, 94, 118], "iao_charge": -1.12, "N 1s shift, eV": {"HSE06": -1.68, "r²SCAN": -1.66, "PBEsol": -1.56}, "parts_of_PBEsol's_shift_eV": {"initial_state": -1.57, "final_state": 0.01}, "change_eV": {"HSE06": -2.1, "r²SCAN": -2.06, "PBEsol": -1.94}, "parts_of_PBEsol's_change_eV": {"initial_state": -2.21, "final_state": 0.27}, "size_check_eV": -0.06}], "near_atoms_angstrom": {"O265": [0.0, 0.0, 0.0], "Si188": [-1.31, -0.89, 0.25], "Si127": [1.66, 0.11, -0.65], "N23": [1.74, -1.68, -0.58], "N15": [2.0, 1.48, 0.54], "N62": [-2.17, -0.75, -1.2], "N61": [-0.83, -2.49, 0.98], "N5": [1.47, 0.89, -2.25], "N73": [-2.48, -0.31, 1.47], "N10": [-0.01, 2.83, -1.02], "Si139": [-1.29, -0.52, -2.67], "Si142": [0.23, 1.96, -2.51], "Si161": [1.19, 2.97, 0.18], "Si173": [0.97, -2.58, -1.84], "N19": [-1.2, 1.14, -2.88], "O235": [-0.7, 1.18, 3.06], "N39": [-0.16, -1.8, -2.86]}, "PBEsol's initial-state changes of the near atoms' lines, with no hole, eV": {"Si188 2p": -1.64, "Si127 2p": -0.84, "N23 1s": -2.21, "N15 1s": -1.27, "N62 1s": -1.26, "N61 1s": -0.6, "N5 1s": -1.05, "N73 1s": -0.87, "N10 1s": -0.89, "Si139 2p": -0.88, "Si142 2p": -0.88, "Si161 2p": -0.86, "Si173 2p": -1.33, "N19 1s": -0.96, "O235 1s": -0.62, "N39 1s": -0.72}}], "agreement_of_the_functionals_on_the_changes": {"margin": 0.1, "all methods": {"on_each_atom's_sign": {"agree": 6, "disagree": 0}, "on_each_pair's_order": {"agree": 15, "disagree": 0}}, "r²SCAN against HSE06": {"on_each_atom's_sign": {"agree": 6, "disagree": 0}, "on_each_pair's_order": {"agree": 15, "disagree": 0}, "mean_difference": 0.0367, "mean_absolute_difference_as_percent_of_the_mean_size": 3.9, "mean_absolute_difference_in_changes_between_atoms_as_percent_of_their_mean_size": 3.3}, "PBEsol against HSE06": {"on_each_atom's_sign": {"agree": 6, "disagree": 0}, "on_each_pair's_order": {"agree": 15, "disagree": 0}, "mean_difference": 0.0733, "mean_absolute_difference_as_percent_of_the_mean_size": 8.1, "mean_absolute_difference_in_changes_between_atoms_as_percent_of_their_mean_size": 7.2}}, "median minutes for one hole on 32 CPUs, with each functional starting from the last one's orbitals": {"PBEsol": 3.4, "r²SCAN": 3.9, "HSE06": 16.6}, "run_times": ["single points of the ground state in VASP, in PBEsol, then r²SCAN, then HSE06, 3 runs (264 to 265 atoms): 1,569 to 3,114 s each on 32 vCPUs (AMD EPYC, Intel Xeon).", "single points with a core hole in VASP, in PBEsol, then r²SCAN, then HSE06, 23 runs (264 to 265 atoms): 1,027 to 2,334 s each on 32 vCPUs (AMD EPYC, Intel Xeon)."]}